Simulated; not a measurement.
{"formula": "CoSi2", "space_group": "Fm-3m", "property": "dilute substitutional solute", "of": {"solute": "Sn"}, "method": {"name": "r²SCAN supercell, relaxed in a fixed cell and corrected for its strain", "program": "dft", "known_error": "In pure non-magnetic metals, plain r²SCAN missed 22 measured heats of solution by 0.13 eV on average and up to 0.5, 32 changes of volume by 0.6 Å³ and up to 3.8, with transition metals' the worst, and 18 bindings with a vacancy by 0.07 eV and up to 0.2, and all three heats at saturation were 0.3 to 0.7 eV too high; no compound was checked."}, "notes": ["One atom of Sn took the place of one of Si or Co in a supercell of 60 atoms that repeats every 9.9 Å, and the atoms were relaxed in the fixed cell. Each of two unlike sites was calculated.", "No site between the atoms was calculated. Each relaxation kept its starting symmetry, so a lower form with less would have been missed. Zero-point motion and the entropy of vibrations are left out."], "caution": "Some of these results are doubtful; see the notes after them.", "structure": {"cell": {"a": 5.315}, "sites": [["Co", "4a", 0, 0, 0], ["Si", "8c", 0.25, 0.25, 0.25]], "relaxed_in": "r²SCAN", "starting_structure": "a measured one from the Crystallography Open Database"}, "values": {"replaces": "Si", "heat_of_solution_from_its_element_eV": 1.59, "chemical_potential_of_the_replaced_atom_for_that_heat_from_its_element_eV": -0.25, "heat_of_solution_at_saturation_eV": 1.59, "change_of_volume_Å3_per_solute_atom": 10.3, "strongest_binding_with_a_neighbouring_vacancy_that_is_not_rare_at_that_chemical_potential_eV": 0.71, "that_vacancy_is_of": "Co"}, "ground_state": {"method": "r²SCAN", "program": "dft", "energy_above_hull_meV_per_atom": 0, "magnetic_order": "none"}, "notes_on_the_results": {"notes": ["Its heat of solution on Si is 1.59 eV, counted from grey Sn (space group Fd-3m). That is for the growth of the host that favours the solute most, with a chemical potential, counted from the element at 0 K, of −0.25 eV for Si, in equilibrium with solid CoSi from the Materials Project. It would be 2.76 eV on Co, in the growth that favours each. So those differences aren't site preferences. In a growth in which the host is poorest in Si, the Sn prefers the site of Si to that of Co by 1.66 eV. In a growth in which the host is poorest in Co, the Sn prefers the site of Si to that of Co by 0.92 eV. None of the compounds of Sn that were calculated would form first in that growth, so the heat at saturation is the same. The higher that is, the less dissolves. r²SCAN puts grey tin about 0.1 eV too low beside the metal, which raises a heat that is counted from it.", "Relaxing moves the nearest atoms: 4 Co by 0.12 Å outwards on average; 6 Si by 0.07 Å outwards on average. By the cell's stress and the host's bulk modulus, each atom of Sn would swell the crystal by 10.3 Å³, or 82% of a mean atom's volume. For the fixed cell's strain, 0.06 eV has been taken off its energy there. For so large a misfit, larger cells changed the heats by up to 0.2 eV in our tests. No moment was put on the solute.", "Its binding energy with a vacancy of Co at 2.30 Å is 0.71 eV, so they attract. There the Sn, which is on Si, moves 0.33 Å towards the empty site. With other neighbours it is 0.18 eV for Si at 2.66 Å. Each is counted from the solute and the vacancy in cells of their own, with every cell corrected for its strain. A lone vacancy takes 1.30 eV on Co and 2.09 eV on Si, in the growth for which the heat of solution is given. A kind that takes over 0.3 eV more than the cheapest is rare, and its binding doesn't count."]}, "run_times": {"this_property": ["Choice of a supercell: 4 s on 16 vCPUs (Intel Xeon).", "r²SCAN single point, 7 runs: from 14 s (3 atoms, 3,840 k-points) to 9.5 min (59 atoms, 192 k-points) on 4 vCPUs, summing to 16 min.", "r²SCAN single point, 8 runs: from 36 s (60 atoms, 3×3×3 k-mesh, spin-polarised) to 3.1 min (59 atoms, 192 k-points) on 16 vCPUs, summing to 14 min.", "r²SCAN relaxation in a fixed cell, 9 runs (3×3×3 k-mesh): from 17 s (60 atoms, 4 steps) to 77 s (60 atoms, 5 steps) on 16 vCPUs (AMD EPYC), summing to 6.8 min.", "r²SCAN relaxation in a fixed cell (59 atoms, 3×3×3 k-mesh, 4 steps): 3 s on one H100 GPU.", "r²SCAN relaxation in a fixed cell, 2 runs (60 atoms, 3×3×3 k-mesh): 65 s (5 steps) and 79 s (4 steps) on 4 vCPUs.", "Together these used 6.7 vCPU-hours and 3 s of an H100.", "Its runs, timed or not, include those on the perfect crystal, but not any shared ones behind its elements' energies and its competing phases."]}}